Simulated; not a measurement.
{"formula": "AlO(OH)", "space_group": "Pnma", "property": "Seebeck coefficient against doping and temperature", "of": {"carriers": "holes"}, "method": {"name": "Boltzmann equation at a constant relaxation time, on HSE06's bands with spin–orbit coupling, as our own script fitted them to its levels and r²SCAN's", "program": "The DFT code and BoltzTraP2 26.3.1", "known_error": "In our only tests with gaps over 1 eV in r²SCAN, on three oxides and TiCoSb, whose gaps reach 2.2 eV, it fell short of all 14 measured coefficients, typically by a third. Our checks add no k-points between the lines that a note describes, so a value can occasionally be off by several times what they show, above all where many bands cross near an edge, as in a supercell."}, "notes": ["Each mass is that of one parabolic band with as many holes and the same conductivity or Seebeck coefficient.", "The values without an axis are for grains of all orientations side by side.", "While one sign of carrier conducts, the coefficient depends on how the relaxation time changes with energy, and not on its length. The second set of values has scattering in proportion to the density of states, which in doped crystals missed measurements by more, nearly always falling short, and sometimes had the wrong sign.", "Doping only moves the Fermi level in the static crystal's bands, which is crude at 10²¹ per cm³. Phonon drag and polarons are left out, and whether the crystal can be so doped or so heated isn't calculated.", "The remaining notes are on the crystal's structure and ground state.", "The gap in r²SCAN is typically 20 to 30% too narrow, by our tests."], "caution": "Some of these results are doubtful; see the notes after them.", "values": {"net_doping_per_cm3": [1e+18, 1e+19, 1e+20, 1e+21], "seebeck_coefficient_microvolt_per_K": {"300 K": [641, 443, 249, 90], "600 K": [735, 537, 341, 161], "900 K": [793, 595, 398, 210]}, "seebeck_coefficient_with_scattering_by_density_of_states_microvolt_per_K": {"300 K": [598, 400, 208, 55], "600 K": [681, 483, 287, 110], "900 K": [733, 534, 337, 152]}, "seebeck_coefficient_by_axis_microvolt_per_K": {"a": {"300 K": [627, 429, 235, 76], "600 K": [712, 513, 317, 136], "900 K": [766, 568, 371, 184]}, "b": {"300 K": [637, 439, 246, 90], "600 K": [733, 534, 338, 160], "900 K": [793, 594, 397, 210]}, "c": {"300 K": [665, 467, 271, 106], "600 K": [762, 564, 367, 183], "900 K": [816, 618, 420, 228]}}, "conductivity_over_relaxation_time_1e18_per_ohm_m_s": {"300 K": [0.011, 0.11, 1.1, 10], "600 K": [0.01, 0.1, 1.0, 9.9], "900 K": [0.0098, 0.098, 0.98, 9.5]}, "conductivity_over_relaxation_time_by_axis_1e18_per_ohm_m_s": {"a": {"300 K": [0.016, 0.16, 1.6, 13], "600 K": [0.013, 0.13, 1.3, 11], "900 K": [0.011, 0.11, 1.1, 10]}, "b": {"300 K": [0.0057, 0.057, 0.56, 5.3], "600 K": [0.0054, 0.054, 0.53, 5.1], "900 K": [0.0051, 0.051, 0.51, 4.9]}, "c": {"300 K": [0.01, 0.1, 1.1, 12], "600 K": [0.012, 0.12, 1.2, 13], "900 K": [0.013, 0.13, 1.3, 14]}}, "fermi_level_below_the_valence_band_top_eV": {"300 K": [-0.13, -0.07, 0.0, 0.11], "600 K": [-0.31, -0.19, -0.07, 0.08], "900 K": [-0.52, -0.34, -0.16, 0.05]}, "conductivity_mass_in_electron_masses": {"300 K": [2.7, 2.7, 2.7, 2.8], "600 K": [2.8, 2.8, 2.8, 2.8], "900 K": [2.9, 2.9, 2.9, 3.0]}, "seebeck_mass_in_electron_masses": {"300 K": [3.1, 3.1, 3.1, 3.2], "600 K": [3.3, 3.3, 3.3, 3.4], "900 K": [3.4, 3.4, 3.4, 3.5]}, "highest_power_factor_over_relaxation_time_1e10_W_per_m_K2_s": {"300 K": 8.7, "600 K": 26, "900 K": 42}, "doping_at_that_power_factor_per_cm3": {"300 K": 5e+20, "600 K": 1e+21, "900 K": 1e+21}, "seebeck_coefficient_at_that_power_factor_microvolt_per_K": {"300 K": 134, "600 K": 161, "900 K": 210}, "gap_of_these_bands_eV": 7.63}, "structure": {"cell": {"a": 9.417, "b": 2.843, "c": 4.398}, "sites": [["Al", "4c", 0.1443, 0.25, 0.0466], ["O", "4c", 0.3014, 0.25, 0.7901], ["O", "4c", 0.4462, 0.25, 0.3035], ["H", "4c", 0.4114, 0.25, 0.0899]], "relaxed_in": "r²SCAN", "starting_structure": "a measured one from the Crystallography Open Database"}, "ground_state": {"method": "r²SCAN", "program": "dft", "energy_above_hull_meV_per_atom": 0, "magnetic_order": "none"}, "notes_on_the_results": {"notes": ["The bands are r²SCAN's, corrected by a fit to HSE06's own levels at 59 k-points. Near the edges the fit misses a point that is left out of it by about 1 meV, on average.", "The bands have a gap of 7.63 eV, against a gap of 6.58 eV in r²SCAN with spin–orbit coupling.", "Within 0.3 eV of their top, the valence bands have maxima at Γ (one valley).", "The sums count the calculated bands' states within 1.2 eV of the band edges, with BoltzTraP2's limit on the Fermi function's argument (fd._FD_XMAX) set to 60. For the second set, our script finds the mean squared velocity at each energy in bins of 0.005 meV, on up to eight randomly shifted k-meshes.", "BoltzTraP2 interpolated the bands from 512 k-points that symmetry leaves distinct, and misses further points near the edges by about 1 meV. The crystal's lattice planes lie up to 9.4 Å apart, so each k-point near a band edge was put on a line of 12 across the zone, at right angles to those planes. As a check, the sums were repeated with lines of half as many, and with a Fourier series that is smoother from one line to the next, each time with other random shifts. That changes the given tables of Seebeck coefficients and conductivities by 3% or less, with a coefficient's size taken as at least 86 μV/K and at most 500.", "The highest power factor is sought among the dopings of 10¹⁷ to 10²¹ per cm³ that give the coefficient the carriers' own sign, and leave the Fermi level within 0.5 eV of the gap. At 600 and 900 K it is still rising at one of those limits."]}, "run_times": {"this_property": ["r²SCAN+SOC single point with band energies, 4 runs (16 atoms, 80 k-points): from 8 s (bands at 29 k-points) to 11 s (bands at 87 k-points) on 16 vCPUs (AMD EPYC), summing to 36 s.", "Gaussian-process model of a hybrid's correction to the bands, 3 runs: 1 s each on 4 vCPUs (AMD EPYC), summing to 3 s.", "HSE06+SOC single point with band energies, 2 runs (16 atoms, 64 k-points, light settings): 33 s (bands at 21 k-points) and 33 s (bands at 16 k-points) on 16 vCPUs (AMD EPYC).", "r²SCAN+SOC single point with band energies, 2 runs (16 atoms, 80 k-points): 34 s (bands at 179 k-points) and 37 s (bands at 178 k-points) on 16 vCPUs (Intel Xeon).", "BoltzTraP2, band interpolation and Boltzmann transport, 3 runs (16 atoms, 10 bands): from 35 s (512 irreducible k-points) to 42 s (318 irreducible k-points) on 4 vCPUs (AMD EPYC), summing to 1.9 min.", "BoltzTraP2, band interpolation and search for valleys (16 atoms, 10 bands, 161 irreducible k-points): 5 s on 4 vCPUs (AMD EPYC).", "Together these used 54 vCPU-minutes."]}}